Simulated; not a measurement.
{"conductor": "Re (hcp)", "boundary": "(31-41) twin boundary", "disorientation_deg": 32, "series": ["The resistance of grain boundaries in Re (hcp): twins by 180° about the boundary's normal", "The resistance of the (31-41) twin boundary in hcp conductors"], "method": "Landauer transmission at zero bias between two semi-infinite perfect crystals, from plane-wave PAW DFT in our DFT code, in r²SCAN, PBEsol, LAK (the meta-GGA of Lebeda, Aschebrock and Kümmel) and PBEsol+SOC (with spin–orbit coupling), all on one structure. The junction's potential comes from a slab of 150 atoms, with about 15 Å or more of each crystal, k-points that span 38 Å or more, a Gaussian smearing of 0.1 eV and no search for lower electronic states. Each crystal's potential comes from a bulk run of its own. The plane waves fade out smoothly around 420 eV in r²SCAN, 330 eV in PBEsol, 570 eV in LAK and 330 eV in PBEsol+SOC. The conductance per area, G, is averaged over the electrons' energies at 300 K, with the atoms at rest, and is summed over 650 inequivalent k-points in r²SCAN, which the program refined. With G₁ and G₂ the perfect crystals' ballistic conductances, the specific resistance is 1/G − (1/G₁ + 1/G₂)/2, a formula that takes the arriving electrons' directions to be randomised. 1 fΩ m² is 10⁻¹⁵ Ω m². In r²SCAN, PBEsol, LAK and PBEsol+SOC we left out the program's second self-consistent run, at 300 K and on refined k-points.", "structure_found_by": "The clean boundary is flat, ordered and at 0 K. 2,203 trials on interatomic potentials, ranked by the learned potential PET-MAD, proposed its forms. r²SCAN relaxed the best in a periodic bicrystal, whose boundaries are about 13 Å apart, and this is the lowest that ended soundly, or the simplest that ties with it. It was then set between two perfect crystals at r²SCAN's lattice, which were held at the offset of that bicrystal's grains, and r²SCAN relaxed the 19 Å between them again, in a slab with about 7 Å or more of each.", "tests": "On 15 ordered grain boundaries in 11 conductors, 25 Å of each crystal in the slab changed the resistance by at most 0.5%. Relaxing a region about 10 Å thicker around each of those boundaries changed its resistance by at most 2%. As a second code, SIESTA with TBtrans repeated 200 of our smaller ordered boundaries in PBEsol, on the same structures and by the same formula. Of those, 95 had a guest, and 183 were drawn at random. It gave no result on 2 more. Our DFT code's whole resistance differed from SIESTA's by a median 1.3%, and by at most 20%.", "lab_check": "This method missed its lab check. As a share of what measured polycrystals show for each boundary crossed, which is itself uncertain by up to twofold, the median resistance of clean coincidence boundaries was about 90% in Al, 20% in Cu and 20% in Ni. Against less certain measurements it was about 50% in Au and 80% in Mo. Aluminium's coherent twin resisted 9 times as much as in its one measurement, in each of two programs. Earlier studies by this method missed too, as real boundaries in bulk metals resisted more than the calculated ones.", "results": {"r²SCAN": {"specific_resistance_fOhm_m2": 1.83, "conductance_per_fOhm_m2": 0.3677, "perfect_crystal's_ballistic_conductance_per_fOhm_m2": 1.12, "percent_of_channels_reflected": 67.2, "program's_estimate_of_the_k_sum's_error_in_the_conductance_percent": 0.8}, "PBEsol": {"specific_resistance_fOhm_m2": 1.7, "conductance_per_fOhm_m2": 0.3897, "perfect_crystal's_ballistic_conductance_per_fOhm_m2": 1.16, "percent_of_channels_reflected": 66.3, "program's_estimate_of_the_k_sum's_error_in_the_conductance_percent": 0.8}, "LAK": {"specific_resistance_fOhm_m2": 2.14, "conductance_per_fOhm_m2": 0.3223, "perfect_crystal's_ballistic_conductance_per_fOhm_m2": 1.04, "percent_of_channels_reflected": 68.9, "program's_estimate_of_the_k_sum's_error_in_the_conductance_percent": 0.8}, "PBEsol+SOC": {"specific_resistance_fOhm_m2": 1.93, "conductance_per_fOhm_m2": 0.3362, "perfect_crystal's_ballistic_conductance_per_fOhm_m2": 0.956, "percent_of_channels_reflected": 64.8, "program's_estimate_of_the_k_sum's_error_in_the_conductance_percent": 0.8}}, "range_across_methods_as_percent_of_their_mean": 22.9, "resistivity_that_one_such_boundary_across_a_line_every_10_nm_would_add_uOhm_cm": {"r²SCAN": 18.3, "PBEsol": 17.0, "LAK": 21.4, "PBEsol+SOC": 19.3}, "copper_calculated_likewise": {"boundary": "Σ5 (210)[001] symmetric tilt boundary", "specific_resistance_fOhm_m2": {"r²SCAN": 0.142, "PBEsol": 0.14, "LAK": 0.146}, "this_boundary's_over_that": {"r²SCAN": 13, "PBEsol": 12, "LAK": 15}}, "the_boundary": {"about": "In r²SCAN, for the clean boundary in the periodic bicrystal. A bond joins atoms within 3.32 Å. An atom is disturbed if its neighbours lie, as a root mean square, over a tenth of the shortest bond from their places in either grain.", "lattice_constants_A": [2.758, 2.758, 4.462], "energy_J_m2": 1.55, "excess_volume_A3_per_A2": 0.24, "repeat's_area_A2": 44.9, "the_boundary's_plane_is": "no mirror or glide plane", "disturbed_atoms_per_nm2": 44.6, "net_bonds_missing_per_nm2": 4.5, "shortest_distances_A": {"bicrystal": {"Re–Re": 2.45}, "bulk": {"Re–Re": 2.74}}}, "its_electrons": {"method": "r²SCAN", "percent_reflected_at_0.15_eV_below_the_Fermi_level_at_it_and_0.15_eV_above": [67, 67, 67], "least_and_most_Bader_charge_e": {"between_the_crystals": {"Re": [-0.11, 0.09]}, "in_the_lower_crystal": {"Re": 0.0}}}, "structure": {"repeat_in_the_plane_A": [[5.2457, 0.0, 0.0], [-0.1695, 8.552, 0.0]], "lower_crystal": {"fills_the_heights_below_A": 3.225, "vectors_A": [[5.2457, 0.0, 0.0], [-0.1695, 8.552, 0.0], [1.4503, 2.2528, 0.6553]], "atoms_A": [["Re", 0.987, 9.177, 6.119], ["Re", 2.159, 6.702, 6.228]]}, "atoms_between_A": [["Re", 0.434, 0.161, 3.498], ["Re", 1.451, 6.23, 3.609], ["Re", 1.89, 2.416, 4.159], ["Re", 2.875, 8.499, 4.268], ["Re", 3.327, 4.674, 4.82], ["Re", 4.516, 2.19, 4.914], ["Re", 4.803, 6.909, 5.462], ["Re", 0.712, 4.438, 5.575], ["Re", 1.125, 0.643, 6.134], ["Re", 2.169, 6.703, 6.229], ["Re", 2.648, 2.859, 6.794], ["Re", 3.783, 0.383, 6.851], ["Re", 4.035, 5.147, 7.472], ["Re", -0.037, 2.685, 7.563], ["Re", 0.31, 7.356, 8.092], ["Re", 1.5, 4.881, 8.124], ["Re", 1.866, 1.119, 8.736], ["Re", 2.843, 7.19, 8.899], ["Re", 4.529, 0.8, 9.341], ["Re", 3.38, 3.295, 9.529], ["Re", 4.826, 5.625, 10.012], ["Re", 0.761, 3.22, 10.167], ["Re", 2.218, 5.4, 10.67], ["Re", 0.932, 7.875, 10.795], ["Re", 2.275, 1.442, 11.497], ["Re", 4.713, 1.616, 11.641], ["Re", 3.701, 7.469, 11.711], ["Re", 3.964, 4.493, 12.353], ["Re", 0.82, 5.9, 12.72], ["Re", 1.187, 3.155, 13.039], ["Re", 0.49, 0.14, 13.472], ["Re", 4.054, 2.502, 13.898], ["Re", 3.898, 6.589, 14.202], ["Re", 2.925, 0.337, 14.207], ["Re", 2.505, 4.45, 14.838], ["Re", 1.277, 6.819, 15.116], ["Re", 1.071, 2.055, 15.492], ["Re", 5.149, 4.531, 15.566], ["Re", 4.619, 8.409, 16.143], ["Re", 3.606, 2.311, 16.396], ["Re", 3.248, 6.106, 16.871], ["Re", 2.215, 0.052, 16.939], ["Re", 1.704, 3.905, 17.455], ["Re", 0.563, 6.35, 17.614], ["Re", 0.325, 1.605, 18.129], ["Re", 4.389, 4.106, 18.258], ["Re", 3.913, 7.936, 18.789], ["Re", 2.914, 1.848, 18.929], ["Re", 2.475, 5.664, 19.457], ["Re", 1.306, 8.145, 19.575], ["Re", 1.021, 3.417, 20.106], ["Re", 5.09, 5.9, 20.226], ["Re", 4.815, 1.171, 20.766], ["Re", 3.649, 3.644, 20.884], ["Re", 3.203, 7.467, 21.421], ["Re", 2.195, 1.39, 21.54], ["Re", 1.746, 5.215, 22.075], ["Re", 0.579, 7.692, 22.197]], "upper_crystal": {"fills_the_heights_above_A": 22.467, "vectors_A": [[-5.2457, 0.0, 0.0], [0.1695, -8.552, 0.0], [-1.4503, -2.2528, 0.6553]], "atoms_A": [["Re", 4.089, -0.625, 18.808], ["Re", 2.917, 1.85, 18.917]]}}, "run_times": ["r²SCAN relaxation between two leads, in our DFT code (102 atoms): 470 s on 32 vCPUs (AMD EPYC).", "r²SCAN transmission in our DFT code (150 atoms): 243 s on one H100.", "PBEsol transmission in our DFT code (150 atoms): 236 s on one H100.", "LAK transmission in our DFT code (150 atoms): 264 s on one H100.", "PBEsol+SOC transmission in our DFT code (150 atoms): 1,387 s on one H100."]}